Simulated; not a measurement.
{"material": "amorphous SiO₂/largely crystalline HfO₂ with an oxide layer of 50% Ac and 50% Hg", "family": "dipole layers between amorphous silica and largely crystalline hafnia", "design": {"dopant": "Hg", "codopant": "Ac", "share": 50}, "added_cations_1e14_per_cm2": {"Ac": 3.63, "Hg": 3.63}, "method": "Learned potentials made this structure. NEP89 quenched the two films, and PET-MAD relaxed them, and then, with every mass set to 25 u, melted the middle of the stack at 5000 K, held it at 3200 K for 4.5 ps, cooled it to 1400 K in 9 ps and then to 100 K, and relaxed it. r²SCAN at 500 eV (PAW, Γ point, dipole correction) then relaxed it for up to 12 steps, towards 0.12 eV/Å. Atoms tagged 0 stayed where the potentials put them, and those tagged 2 moved as one body. The undoped stacks' and crystalline oxides' values were calculated beforehand in the DFT code, with the same PAW files. A threshold shift is the vacuum step of a blank, which is the same stack with a layer of HfO₂, less this stack's.", "check_against_measurements": "This method missed its check: for six elements, differences between mean shifts were 0.32 V off, where 0.25 was allowed and predicting no change gives 0.44. That supports a large change's direction, and not its size. The other quantities are unchecked. No measured shift was compared for Ac. No measured shift was compared for Hg.", "limits": "There is no silicon channel, gate metal or fixed charge, and the layer was put at the interface by hand. The potentials have no explicit long-range electrostatics. PET-MAD's energies favour large dipoles more than r²SCAN's do, so it probably exaggerates differences between layers. The slab's free faces can set its gap. The melt's height is fixed by an assumed volume for each oxide, which the added thickness mostly repeats.", "note": "This is one small glass. Its step scatters from glass to glass by 0.6 to 1.2 V, depending on the layer, so only the mean of many is a prediction. A state's shares are as the DFT code divides it among the atoms, and another division would give other shares.", "zero_of_the_shifts": "The blank only adds HfO₂ to HfO₂, which should shift nothing, yet its vacuum step lies 0.26 ± 0.05 V from that of the stack with no layer, for an unknown cause. So the zero of these shifts is unsure by about that much, and those from the blank were mostly more negative than the measured ones.", "r2SCAN": {"vacuum_step_hafnia_less_silica_eV": -1.247, "slab_gap_eV": 0.806, "highest_filled_state_shares": {"O": 0.95, "Si": 0.03, "Hf": 0.0, "Hg": 0.0, "Ac": 0.02}, "lowest_empty_state_shares": {"O": 0.45, "Si": 0.0, "Hf": 0.04, "Hg": 0.5, "Ac": 0.0}, "threshold_shift_V": -0.361, "largest_force_left_eV_per_angstrom": 0.893, "dopants": {"Ac": {"effective_coordination_number": 6.18, "oxygen_bond_angstrom": 2.583, "share_of_its_oxygens_on_Si": 0.33, "share_of_its_oxygens_on_Hf": 0.75}, "Hg": {"effective_coordination_number": 2.32, "oxygen_bond_angstrom": 2.128, "share_of_its_oxygens_on_Si": 0.0, "share_of_its_oxygens_on_Hf": 1.0}}, "Si_O_Si_bridges": 45, "oxygens_on_one_Si": 6, "O_O_bonds": 0}, "structure_from_the_learned_potentials": {"cell_angstrom": [10.5, 10.5, 29.0], "elements": "O O O Si O Si O Si O O O Si Si O Si O Si O O Si O O O Si Si O O O Si Si O Si O Si O Si O Si O Si O O Si O Si O O O O Si O O O O O O O O O O Si O Si O Si O O O O O Si O Hf Hf O Hf O O O O O O Hf O Hf Hf O Hf O Hf O O O O O Hf Hf Hf O O Hf O Hf O O O O Hf Hf O O O Hf O O O Hf O O Hf O O O Hf O O O O O O Hf O Hf O O O Hf O O Hf O O Hf O Hg Ac O O Hg O O O Ac O O Ac O Hg Hg O Ac O", "tags": "111010011010001111101001000000111001010101100100101101010011110010001110222112122122121111221112111212121121212122121122212221212111212212121221111111111111111111", "positions_angstrom": [[2.484, 5.869, 9.752], [4.237, 1.519, 11.717], [4.659, 0.244, 9.589], [3.048, 6.274, 8.261], [5.688, 5.692, 9.404], [3.704, 4.766, 5.796], [3.866, 1.414, 7.306], [4.805, 0.124, 11.181], [1.593, 0.032, 12.118], [5.513, 8.206, 5.181], [6.415, 5.106, 11.799], [8.765, 9.824, 6.114], [5.03, 0.634, 8.123], [2.208, 0.648, 5.357], [2.328, 9.408, 11.28], [6.296, 10.162, 11.607], [5.614, 7.163, 8.791], [10.07, 8.938, 12.656], [8.464, 1.64, 9.641], [8.962, 6.721, 6.305], [4.144, 6.584, 11.569], [8.94, 5.704, 7.585], [10.147, 10.12, 5.269], [2.56, 6.378, 11.312], [7.987, 1.631, 8.1], [7.657, 6.452, 5.334], [0.04, 3.918, 8.742], [5.44, 9.821, 7.232], [5.764, 9.775, 5.625], [8.961, 4.293, 8.381], [3.895, 9.405, 11.7], [6.724, 8.623, 11.276], [0.842, 1.412, 8.843], [3.611, 1.467, 5.706], [2.461, 5.691, 5.193], [5.411, 6.248, 12.498], [8.666, 0.412, 7.304], [8.937, 2.033, 11.138], [1.766, 6.825, 7.44], [0.959, 10.296, 8.917], [6.324, 6.992, 7.378], [7.89, 4.358, 9.644], [3.871, 2.94, 10.998], [6.371, 1.542, 8.173], [6.106, 6.777, 5.773], [8.283, 8.57, 10.978], [8.414, 3.063, 7.451], [5.112, 5.533, 5.37], [2.258, 9.746, 9.686], [1.471, 6.856, 5.831], [6.122, 8.248, 9.827], [10.246, 9.683, 9.832], [4.819, 0.511, 5.029], [3.729, 3.883, 12.261], [8.879, 8.308, 6.71], [5.259, 3.334, 10.182], [3.632, 4.993, 7.416], [3.628, 3.132, 5.383], [1.835, 7.856, 11.477], [9.151, 0.558, 11.835], [9.517, 9.548, 11.286], [6.307, 7.616, 12.475], [1.202, 9.896, 5.776], [1.726, 8.403, 5.296], [6.374, 4.531, 10.261], [1.096, 9.805, 7.38], [4.09, 7.516, 8.459], [7.354, 10.024, 5.297], [8.03, 2.882, 12.104], [2.476, 2.987, 10.097], [0.885, 2.799, 9.683], [10.402, 6.494, 5.563], [4.233, 9.426, 23.537], [9.49, 9.421, 23.549], [5.38, 0.672, 23.971], [2.403, 9.38, 19.418], [1.575, 4.018, 20.378], [0.454, 2.42, 22.152], [2.118, 8.49, 17.446], [5.705, 5.924, 22.152], [5.376, 4.175, 23.966], [0.307, 5.646, 17.621], [4.229, 5.922, 23.536], [8.236, 2.421, 21.966], [6.43, 2.452, 19.421], [1.571, 0.672, 22.434], [6.785, 4.355, 20.295], [8.287, 1.662, 16.801], [4.515, 3.268, 15.126], [8.11, 5.965, 19.804], [0.456, 9.422, 22.154], [8.231, 5.924, 21.965], [4.494, 3.252, 19.356], [7.74, 1.608, 14.937], [6.838, 7.454, 20.333], [1.566, 7.671, 22.43], [9.995, 2.582, 19.998], [2.746, 2.371, 19.665], [9.651, 4.631, 20.019], [2.94, 0.677, 23.909], [0.211, 9.178, 16.779], [0.133, 7.667, 23.964], [2.784, 6.661, 16.95], [5.375, 7.673, 23.967], [7.653, 5.839, 17.869], [6.566, 0.77, 20.366], [8.194, 0.673, 23.927], [0.767, 5.881, 19.576], [4.23, 2.422, 23.539], [1.963, 0.66, 20.386], [2.979, 5.919, 21.947], [9.706, 7.608, 16.178], [1.567, 4.17, 22.432], [2.985, 9.433, 21.949], [8.065, 9.85, 18.289], [5.711, 9.425, 22.157], [9.168, 9.452, 19.897], [1.056, 9.258, 14.975], [2.936, 4.174, 23.905], [9.488, 2.418, 23.548], [0.451, 5.92, 22.148], [8.855, 5.56, 14.56], [8.19, 7.673, 23.922], [6.821, 4.173, 22.448], [0.133, 4.169, 23.966], [1.62, 2.988, 14.563], [2.983, 2.42, 21.948], [9.966, 0.527, 16.348], [2.937, 7.674, 23.899], [0.91, 2.486, 18.519], [9.098, 5.596, 16.577], [2.255, 5.847, 15.201], [9.485, 5.919, 23.548], [3.281, 0.908, 18.261], [8.19, 4.172, 23.922], [8.24, 9.43, 21.966], [3.173, 4.38, 14.09], [0.137, 0.67, 23.969], [1.723, 7.651, 20.294], [6.825, 0.674, 22.451], [8.917, 3.533, 16.372], [5.71, 2.423, 22.158], [6.82, 7.674, 22.449], [9.712, 0.716, 20.518], [5.075, 9.494, 15.6], [4.706, 6.071, 19.617], [4.258, 8.631, 19.34], [6.36, 1.847, 17.511], [4.106, 1.904, 16.622], [9.627, 7.325, 19.779], [2.585, 5.653, 18.638], [8.43, 2.468, 18.836], [7.147, 3.72, 14.131], [4.629, 6.596, 17.28], [1.826, 5.578, 12.504], [0.288, 0.72, 13.875], [0.352, 9.564, 18.808], [6.064, 9.397, 18.742], [1.1, 2.93, 16.534], [10.472, 2.65, 11.033], [0.256, 7.069, 13.862], [4.999, 5.625, 13.909]]}, "structure_after_r2SCAN": {"cell_angstrom": [10.5, 10.5, 29.0], "elements": "O O O Si O Si O Si O O O Si Si O Si O Si O O Si O O O Si Si O O O Si Si O Si O Si O Si O Si O Si O O Si O Si O O O O Si O O O O O O O O O O Si O Si O Si O O O O O Si O Hf Hf O Hf O O O O O O Hf O Hf Hf O Hf O Hf O O O O O Hf Hf Hf O O Hf O Hf O O O O Hf Hf O O O Hf O O O Hf O O Hf O O O Hf O O O O O O Hf O Hf O O O Hf O O Hf O O Hf O Hg Ac O O Hg O O O Ac O O Ac O Hg Hg O Ac O", "tags": "111010011010001111101001000000111001010101100100101101010011110010001110222112122122121111221112111212121121212122121122212221212111212212121221111111111111111111", "positions_angstrom": [[2.529, 5.861, 9.768], [4.274, 1.576, 11.713], [4.663, 0.276, 9.597], [3.048, 6.274, 8.261], [5.711, 5.732, 9.417], [3.704, 4.766, 5.796], [3.866, 1.414, 7.306], [4.833, 0.178, 11.181], [1.598, 0.118, 11.894], [5.513, 8.206, 5.181], [6.52, 5.179, 11.766], [8.765, 9.824, 6.114], [5.03, 0.634, 8.123], [2.208, 0.648, 5.357], [2.385, 9.436, 11.188], [6.336, 10.244, 11.59], [5.624, 7.196, 8.788], [10.203, 9.01, 12.644], [8.489, 1.644, 9.638], [8.962, 6.721, 6.305], [4.256, 6.672, 11.525], [8.94, 5.704, 7.585], [10.147, 10.12, 5.269], [2.679, 6.408, 11.298], [7.987, 1.631, 8.1], [7.657, 6.452, 5.334], [0.04, 3.918, 8.742], [5.44, 9.821, 7.232], [5.764, 9.775, 5.625], [8.961, 4.293, 8.381], [3.926, 9.46, 11.706], [6.802, 8.72, 11.229], [0.94, 1.438, 8.853], [3.611, 1.467, 5.706], [2.461, 5.691, 5.193], [5.531, 6.343, 12.436], [8.666, 0.412, 7.304], [8.965, 2.07, 11.12], [1.766, 6.825, 7.44], [1.031, 10.321, 8.9], [6.324, 6.992, 7.378], [7.925, 4.374, 9.651], [3.926, 2.987, 10.964], [6.371, 1.542, 8.173], [6.106, 6.777, 5.773], [8.36, 8.719, 10.963], [8.414, 3.063, 7.451], [5.112, 5.533, 5.37], [2.343, 9.68, 9.583], [1.471, 6.856, 5.831], [6.175, 8.292, 9.807], [10.318, 9.743, 9.818], [4.819, 0.511, 5.029], [3.872, 3.956, 12.212], [8.879, 8.308, 6.71], [5.312, 3.359, 10.145], [3.632, 4.993, 7.416], [3.628, 3.132, 5.383], [1.924, 7.877, 11.447], [9.224, 0.631, 11.861], [9.634, 9.645, 11.287], [6.428, 7.704, 12.442], [1.202, 9.896, 5.776], [1.726, 8.403, 5.296], [6.413, 4.562, 10.238], [1.096, 9.805, 7.38], [4.09, 7.516, 8.459], [7.354, 10.024, 5.297], [8.041, 2.929, 12.065], [2.502, 3.047, 10.122], [0.92, 2.831, 9.679], [10.402, 6.494, 5.563], [5.121, 9.536, 23.584], [10.378, 9.531, 23.596], [6.268, 0.782, 24.018], [3.219, 9.522, 19.297], [2.475, 4.186, 20.426], [1.342, 2.53, 22.2], [2.796, 8.611, 17.302], [6.593, 6.034, 22.199], [6.264, 4.285, 24.013], [1.195, 6.025, 17.615], [5.117, 6.032, 23.583], [9.124, 2.531, 22.013], [7.162, 2.566, 19.48], [2.459, 0.782, 22.482], [7.612, 4.473, 20.342], [9.02, 1.882, 16.851], [4.904, 3.35, 15.071], [8.933, 6.113, 19.893], [1.344, 9.532, 22.201], [9.119, 6.034, 22.012], [5.257, 3.386, 19.433], [8.549, 1.966, 14.963], [7.669, 7.573, 20.384], [2.454, 7.781, 22.478], [10.735, 2.689, 20.084], [3.52, 2.466, 19.724], [10.493, 4.766, 19.948], [3.828, 0.787, 23.957], [0.816, 9.283, 16.739], [1.021, 7.777, 24.011], [3.204, 6.717, 16.886], [6.263, 7.783, 24.015], [8.349, 6.061, 17.935], [7.295, 0.843, 20.383], [9.082, 0.783, 23.975], [1.631, 6.03, 19.618], [5.118, 2.532, 23.586], [2.832, 0.718, 20.421], [3.867, 6.029, 21.994], [10.159, 7.757, 16.3], [2.455, 4.28, 22.479], [3.873, 9.543, 21.996], [8.881, 9.979, 18.358], [6.599, 9.535, 22.204], [10.024, 9.555, 19.943], [1.414, 9.298, 14.885], [3.824, 4.284, 23.952], [10.376, 2.528, 23.596], [1.339, 6.03, 22.196], [9.14, 5.635, 14.841], [9.078, 7.783, 23.969], [7.709, 4.283, 22.495], [1.021, 4.279, 24.014], [2.005, 3.022, 14.609], [3.871, 2.53, 21.995], [10.593, 0.665, 16.424], [3.825, 7.784, 23.947], [1.692, 2.586, 18.644], [9.828, 5.672, 16.68], [2.547, 5.905, 15.202], [10.373, 6.029, 23.595], [4.066, 0.984, 18.273], [9.078, 4.282, 23.969], [9.128, 9.54, 22.013], [3.401, 4.45, 14.045], [1.025, 0.78, 24.016], [2.623, 7.772, 20.304], [7.713, 0.784, 22.498], [9.913, 3.683, 16.722], [6.598, 2.533, 22.205], [7.708, 7.784, 22.496], [10.577, 0.803, 20.589], [7.078, 7.744, 16.799], [5.397, 6.087, 19.795], [5.081, 8.697, 19.219], [7.084, 2.001, 17.566], [4.717, 1.987, 16.577], [10.46, 7.447, 19.872], [3.401, 5.78, 18.618], [9.168, 2.532, 18.971], [7.313, 3.916, 14.062], [5.208, 6.669, 16.95], [2.026, 5.635, 12.553], [0.469, 0.873, 13.845], [1.162, 9.67, 18.808], [6.884, 9.67, 18.93], [1.775, 2.833, 16.618], [10.492, 2.711, 11.029], [0.526, 7.204, 13.837], [5.178, 5.727, 13.868]]}, "run_times": ["melt and quench of 2 cells with the learned potential PET-MAD, 64 runs (162 atoms): 2,187 to 12,971 s each on 4 vCPUs (AMD EPYC, Intel Xeon).", "r²SCAN relaxation, 117 runs (162 atoms): 395 to 4,771 s each on 16 vCPUs (AMD EPYC, Intel Xeon).", "HSE06 single point (162 atoms): 1,364 s on 16 vCPUs (AMD EPYC)."]}